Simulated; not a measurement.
{"formula": "BaPd2Bi2", "space_group": "P2_1/m", "property": "orbital make-up of the electronic states", "method": {"name": "r²SCAN+rVV10, with Löwdin's projections of the states", "program": "our DFT code", "known_error": "In our tests on 61 crystals, our DFT code and VASP agreed within 0.05 eV on a centre and 1 point on a share nine times in ten, but another choice of orbitals often changes a share by 10 to 60% of itself, and typically moves a centre by 0.1 eV, or by 0.3 for an early metal's d and 0.7 for a metal's p."}, "notes": ["Our DFT code projects the states on free atoms' orbitals, made orthogonal by Löwdin's method, and our own script averages over energy, so counts and shares are approximate.", "A shell's centre is the mean energy of the middle 80% of its filled states, over all its element's atoms, and its marks are the means around their 10% and 90% points. Its count includes its share of the bonds, so a formally empty shell has one too.", "Energies are from the Fermi level, and states are counted down to −12 eV, or −17 for Ba 5p, Bi 6s and Bi 6p. A shell may have gaps between its marks, so its centre is a mean and needn't be a level. Weight in a distant band can pull a mark far out, and the centre too.", "Densities of states are of both spins, and are converged to about 5%, except beside narrow peaks and in dips. Those at the Fermi level are averaged over about 0.1 eV, so beside a steep edge they take in its tail.", "The rest of the states lies in shells that aren't named, such as most elements' outer s, or in no orbital, as between the atoms. Most metals' empty p shells aren't projected on, so their neighbours' counts and shares take in part of that weight.", "The empty d shell of Ba is projected on for the shares, and not for the counts.", "The d shell of Ba is wide enough to take in part of the neighbours' states, so its weight at the Fermi level can be too high.", "These states are calculated without spin–orbit coupling, which would split Ba 5p and Bi 6p."], "caution": "The crystal's structure or ground state is in some doubt; see the notes after the results.", "structure": {"cell": {"a": 4.945, "b": 4.861, "c": 10.833, "beta": 91.46}, "sites": [["Ba", "2e", 0.2395, 0.25, 0.2417], ["Pd", "2e", 0.2513, 0.25, 0.6252], ["Pd", "2e", 0.8065, 0.25, 0.0006], ["Bi", "2e", 0.2881, 0.25, 0.8807], ["Bi", "2e", 0.7469, 0.25, 0.5016]], "relaxed_in": "r²SCAN+rVV10", "starting_structure": "a calculated one from the Materials Project"}, "values": {"filled_shells": {"Ba 5p": {"electrons_per_atom": 6.0, "centre_eV": -13.68, "lower_mark_eV": -13.8, "upper_mark_eV": -13.0}, "Pd 4d": {"electrons_per_atom": 9.4, "centre_eV": -2.95, "lower_mark_eV": -4.2, "upper_mark_eV": -1.6}, "Bi 6s": {"electrons_per_atom": 1.8, "centre_eV": -11.1, "lower_mark_eV": -12.2, "upper_mark_eV": -6.0}, "Bi 6p": {"electrons_per_atom": 3.6, "centre_eV": -2.87, "lower_mark_eV": -5.0, "upper_mark_eV": -0.5}}, "states_at_the_fermi_level_per_eV_per_atom": 0.48, "mean_states_per_eV_per_atom_in_ranges_from_the_fermi_level": {"−1.5 to 0 eV": 0.6, "−0.3 to 0 eV": 0.5, "0 to 0.3 eV": 0.49, "0 to 1.5 eV": 0.37}, "shares_at_the_fermi_level_percent": {"Bi 6p": 46, "Pd 4d": 25, "Ba 5d": 19, "Bi 6s": 3, "the rest": 7}, "states_at_the_fermi_level_per_eV_per_atom_of_its_element": {"Ba 5d": 0.45, "Pd 4d": 0.3, "Bi 6s": 0.04, "Bi 6p": 0.56}}, "ground_state": {"method": "r²SCAN+rVV10", "program": "our DFT code", "energy_above_hull_meV_per_atom": 0, "magnetic_order": "none"}, "notes_on_the_results": {"notes": ["Within 1.5 eV of the Fermi level the density of states, per eV and atom and averaged over about 0.1 eV, is highest (0.78) at −1.35 eV. Within 1.5 eV of the Fermi level it is lowest (0.20) at the upper end of that range.", "The remaining notes are on the crystal's structure and ground state.", "Only estimates put some other structures of this formula higher, so one may still be lower. They rest partly on a stored DFT result in our DFT code's r²SCAN, shifted by a fit to the scale of our DFT code's r²SCAN+rVV10, and partly on a structure that a learned potential relaxed, and DFT didn't."]}, "run_times": {"this_property": ["Our DFT code, r²SCAN+rVV10 single point with density of states, 2 runs (10 atoms, 196 k-points, 1,092-point k-mesh for the density of states): 40 to 41 s each on 16 vCPUs (AMD EPYC).", "Of these, the runs added for the analysis of the shells (methods run: r²SCAN+rVV10) used 11 vCPU-minutes.", "Of these, the runs added for the analysis of the Fermi level (methods run: r²SCAN+rVV10) used 11 vCPU-minutes.", "A calculation may also rest on runs that weren't added for it."]}}